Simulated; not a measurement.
{"formula": "Eu2B5O9Br", "space_group": "Pnn2", "property": "Bader charges", "method": {"name": "r²SCAN, with Bader's analysis of the density", "program": "our DFT code", "known_error": "In our tests on over 100 crystals, our DFT code's and VASP's mean charges of an element differed by 0.01 e in the median, and by about 0.3 e at most, in perchlorates, where our DFT code's match a calculation with all the electrons."}, "notes": ["A Bader charge is not an oxidation state: in a salt it's usually smaller, and in an alloy it also counts how the atoms share the space.", "Our own script averages the atoms' charges, and gives any maximum of the density on a bond between two like atoms of a non-metal or metalloid to those atoms.", "The remaining notes are on the crystal's structure and ground state.", "r²SCAN can make the volume of a compound of divalent Eu 5% too small.", "r²SCAN puts europium's filled 4f states too high, so the real gap may be much wider than r²SCAN's.", "r²SCAN can choose the wrong magnetic order, or give one to a crystal that really has none."], "values": {"mean_charges_e": {"Eu": 1.63, "B": 2.43, "O": -1.63, "Br": -0.76}, "mean_basin_volumes_Å3": {"Eu": 19.0, "B": 1.3, "O": 14.1, "Br": 36.3}}, "structure": {"cell": {"a": 11.377, "b": 11.508, "c": 6.48}, "sites": [["Eu", "4c", 0.0519, 0.2454, 0], ["Eu", "4c", 0.2376, 0.4665, 0.3444], ["B", "4c", 0.0015, 0.7502, 0.4687], ["B", "4c", 0.1734, 0.7248, 0.6963], ["B", "4c", 0.2006, 0.813, 0.3444], ["B", "4c", 0.2212, 0.2048, 0.5282], ["B", "4c", 0.2365, 0.0358, 0.3054], ["O", "4c", 0.0459, 0.715, 0.6533], ["O", "4c", 0.0725, 0.7924, 0.3158], ["O", "4c", 0.1158, 0.2622, 0.4249], ["O", "4c", 0.1799, 0.7535, 0.9143], ["O", "4c", 0.2125, 0.0763, 0.4977], ["O", "4c", 0.2282, 0.2214, 0.7479], ["O", "4c", 0.228, 0.8148, 0.5662], ["O", "4c", 0.2319, 0.9231, 0.244], ["O", "4c", 0.2318, 0.6122, 0.65], ["Br", "2a", 0, 0, 0.8669], ["Br", "2b", 0, 0.5, 0.1278]], "relaxed_in": "r²SCAN", "starting_structure": "a calculated one from the Materials Project"}, "ground_state": {"method": "r²SCAN", "program": "our DFT code", "energy_above_hull_meV_per_atom": 0, "magnetic_order": "ferromagnetic"}, "run_times": {"this_property": ["Our DFT code, r²SCAN single point with Bader charges (68 atoms, 54 k-points, spin-polarised): 4.7 min on 16 vCPUs (AMD EPYC)."]}}